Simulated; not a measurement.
{"formula": "AgTi2S4", "space_group": "C2/m", "property": "band gap", "method": {"name": "HSE06, without phonons or spin–orbit coupling", "program": "dft", "known_error": "In our tests HSE06 left no gap in two magnets that are measured to have one of about 1 eV or more."}, "notes": ["The calculation keeps the crystal's symmetry, so it could miss a gap that needs orbitals or charges to order, or atoms to pair."], "caution": "Some of these results are doubtful; see the notes after them.", "structure": {"cell": {"a": 14.133, "b": 3.461, "c": 5.975, "beta": 113.88}, "sites": [["Ag", "2a", 0, 0, 0], ["Ti", "4i", 0.2515, 0, 0.2448], ["S", "4i", 0.1385, 0, 0.8068], ["S", "4i", 0.3585, 0, 0.6853]], "relaxed_in": "r²SCAN", "starting_structure": "a calculated one from the Alexandria database"}, "values": {"band_gap_eV": 0.0, "sizes_of_the_largest_moments_within_atomic_spheres_μB": {"Ti": 0.55}}, "ground_state": {"method": "r²SCAN", "program": "dft", "energy_above_hull_meV_per_atom": 19, "band_gap_eV": 0.0, "magnetic_order": "ferromagnetic", "kind_of_order_is_decided_in_this_method": false}, "notes_on_the_results": {"notes": ["It isn't counted as a half-metal in HSE06: the minority spin has a gap of 0.97 eV, but the Fermi level lies at or beyond its upper edge.", "HSE06's state is the lower of two that were found with the d or f orbitals filled differently, by 2 meV per atom.", "HSE06's run for the gap ends with other moments than the ground state's: the net moment per formula unit goes from 0.54 to 1.00 μB.", "The remaining notes are on the crystal's structure and ground state.", "The magnetic order is undecided, since the lowest states are too close to rank with confidence. DFT often gives a metal weak moments that the real one lacks, so this one's may not be real."]}, "run_times": {"this_property": ["HSE06 single point with band energies, 2 runs (7 atoms, 135 k-points, bands at 13 k-points, spin-polarised): 50 s to 1.7 min each on 16 vCPUs (AMD EPYC).", "PBEsol+U single point, 5 runs (7 atoms, 30 k-points, spin-polarised): 5 to 22 s each on 4 vCPUs (AMD EPYC), summing to 50 s.", "PBEsol+U search for the lowest filling of the orbitals (7 atoms, 30 k-points, spin-polarised, light settings): 2.2 min on 4 vCPUs (AMD EPYC).", "PBEsol+U single point (7 atoms, 30 k-points, spin-polarised): 11 s on 4 vCPUs (AMD EPYC).", "Together these used 54 vCPU-minutes."]}}